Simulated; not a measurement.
{"formula": "Hf4Zr3Ti", "space_group": "Pmm2", "property": "orbital make-up of the electronic states", "method": {"name": "r²SCAN, with Löwdin's projections of the states", "program": "our DFT code", "known_error": "In our tests on 61 crystals, our DFT code and VASP agreed within 0.05 eV on a centre and 1 point on a share nine times in ten, but another choice of orbitals often changes a share by 10 to 60% of itself, and typically moves a centre by 0.1 eV, or by 0.3 for an early metal's d and 0.7 for a metal's p."}, "notes": ["Our DFT code projects the states on free atoms' orbitals, made orthogonal by Löwdin's method, and our own script averages over energy, so counts and shares are approximate.", "A shell's centre is the mean energy of the middle 80% of its filled states, over all its element's atoms, and its marks are the means around their 10% and 90% points. Its count includes its share of the bonds, so a formally empty shell has one too.", "Energies are from the Fermi level, and states are counted down to −17 eV. A shell may have gaps between its marks, so its centre is a mean and needn't be a level. Weight in a distant band can pull a mark far out, and the centre too.", "Densities of states are of both spins, and are converged to about 5%, except beside narrow peaks and in dips. Those at the Fermi level are averaged over about 0.1 eV, so beside a steep edge they take in its tail.", "The rest of the states lies in shells that aren't named, such as most elements' outer s, or in no orbital, as between the atoms. Most metals' empty p shells aren't projected on, so their neighbours' counts and shares take in part of that weight.", "These states are calculated without spin–orbit coupling, which would split Hf 5d."], "values": {"filled_shells": {"Hf 5d": {"electrons_per_atom": 3.0, "centre_eV": -1.58, "lower_mark_eV": -3.1, "upper_mark_eV": -0.4}, "Zr 4d": {"electrons_per_atom": 3.3, "centre_eV": -1.53, "lower_mark_eV": -3.1, "upper_mark_eV": -0.4}, "Ti 3d": {"electrons_per_atom": 2.9, "centre_eV": -1.19, "lower_mark_eV": -2.7, "upper_mark_eV": -0.2}}, "states_at_the_fermi_level_per_eV_per_atom": 0.99, "mean_states_per_eV_per_atom_in_ranges_from_the_fermi_level": {"−1.5 to 0 eV": 1.2, "−0.3 to 0 eV": 0.87, "0 to 0.3 eV": 0.95, "0 to 1.5 eV": 1.3}, "shares_at_the_fermi_level_percent": {"Hf 5d": 40, "Zr 4d": 32, "Ti 3d": 15, "the rest": 12}, "states_at_the_fermi_level_per_eV_per_atom_of_its_element": {"Hf 5d": 0.8, "Zr 4d": 0.84, "Ti 3d": 1.21}}, "structure": {"cell": {"a": 3.094, "b": 4.855, "c": 11.67}, "sites": [["Hf", "1a", 0, 0, 0], ["Hf", "1b", 0, 0.5, 0.3549], ["Hf", "1c", 0.5, 0, 0.4922], ["Hf", "1d", 0.5, 0.5, 0.8674], ["Zr", "1a", 0, 0, 0.7443], ["Zr", "1b", 0, 0.5, 0.6126], ["Zr", "1c", 0.5, 0, 0.2371], ["Ti", "1d", 0.5, 0.5, 0.114]], "relaxed_in": "r²SCAN", "starting_structure": "a calculated one from the Alexandria database"}, "ground_state": {"method": "r²SCAN", "program": "our DFT code", "energy_above_hull_meV_per_atom": 50, "magnetic_order": "none"}, "notes_on_the_results": {"notes": ["Within 1.5 eV of the Fermi level the density of states, per eV and atom and averaged over about 0.1 eV, is highest (1.78) at +1.20 eV. Within 1.5 eV of the Fermi level it is lowest (0.81) at −0.25 eV."]}, "run_times": {"this_property": ["Our DFT code, r²SCAN single point with density of states (8 atoms, 264 k-points, 1,764-point k-mesh for the density of states): 58 s on 16 vCPUs (AMD EPYC)."]}}